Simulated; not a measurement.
{"formula": "Mg2Rh5BeB2", "space_group": "P4/mbm", "property": "Seebeck coefficient against doping and temperature", "of": {"carriers": "electrons"}, "method": {"name": "Boltzmann equation at a constant relaxation time, on HSE06's bands with spin–orbit coupling, as our own script fitted them to its levels and r²SCAN's", "program": "The DFT code and BoltzTraP2 26.3.1", "known_error": "In our tests on five undoped semimetals at 300 K, it had the wrong sign in two, and missed the measured coefficients by 8 to 79 μV/K, while it gave another, Fe₂VAl, a false gap of about 1 eV. In later tests with the DFT code on ScAs and WSi₂, whose bands overlap by over 1 eV, it had the right signs, and missed their small coefficients by up to 7 μV/K. Our only test on a doped crystal whose bands overlap by over 0.1 eV in r²SCAN was Cu₃SbSe₄, which is really a semiconductor, and there it missed measured coefficients by up to 370 μV/K."}, "notes": ["Each mass is that of one parabolic band with as many electrons and the same conductivity or Seebeck coefficient. Those are of the electrons alone, and count the undoped crystal's own among them. The Seebeck mass is null where no such band was found.", "The values without an axis are for grains of all orientations side by side.", "While one sign of carrier conducts, the coefficient depends on how the relaxation time changes with energy, and not on its length. The second set of values has scattering in proportion to the density of states, which in doped crystals missed measurements by more, nearly always falling short, and sometimes had the wrong sign. Among undoped semimetals it had the measured sign in CoSi, NbP, NbAs, TaAs and ScAs, but on r²SCAN's bands not in Fe₂VAl.", "Doping only moves the Fermi level in the static crystal's bands, which is crude at 10²¹ per cm³. Phonon drag and polarons are left out, and whether the crystal can be so doped or so heated isn't calculated."], "caution": "Some of these results are doubtful; see the notes after them.", "structure": {"cell": {"a": 9.141, "c": 2.867}, "sites": [["Mg", "4g", 0.1752, 0.6752, 0], ["Rh", "2c", 0, 0.5, 0.5], ["Rh", "8j", 0.0702, 0.2073, 0.5], ["Be", "2a", 0, 0, 0], ["B", "4g", 0.37, 0.87, 0]], "relaxed_in": "r²SCAN", "starting_structure": "a calculated one from the Materials Cloud three-dimensional crystals database, as copied in the data set Massive Atomic Diversity"}, "values": {"seebeck_coefficient_microvolt_per_K": null}, "ground_state": {"method": "r²SCAN", "program": "dft", "energy_above_hull_meV_per_atom": 0, "magnetic_order": "none"}, "notes_on_the_results": {"notes": ["The fit to HSE06's levels misses by more than our check allows. So the figures are only a guide, and aren't counted as this crystal's values.", "The bands are r²SCAN's, corrected by a fit to HSE06's own levels at 63 k-points. Near the edges the fit misses a point that is left out of it by about 57 meV, on average.", "The bands have an overlap of 2.31 eV, against an overlap of 1.59 eV in r²SCAN with spin–orbit coupling. A narrow gap or an overlap can change much with the method, and these results with it.", "Within 0.3 eV of their bottom, the conduction bands have minima at a point near k = (0.5, 0.5, 0.05) (2 valleys), at a point near k = (0.5, 0.06, 0.08) (8 valleys, 0.03 eV higher), at a point near k = (0.5, 0.04, 0.15) (8 valleys, 0.10 eV higher), at a point near k = (0, 0, 0.12) (2 valleys, 0.12 eV higher) and further off at other points. Here k is in the reciprocal axes of the conventional cell. Near the valence band's top the fit misses one of HSE06's own levels by 60 meV. Near the conduction band's bottom the fit misses one of HSE06's own levels by 93 meV, so a valley there may be only the fit's, and the electrons' masses and coefficients may be well off. Valleys with a barrier of under 15 meV between them count as one.", "BoltzTraP2 interpolated the bands from 653 k-points that symmetry leaves distinct, and misses further points in and around the overlap by about 11 meV.", "If the real crystal has a gap, even HSE06 may leave it too narrow or closed, since the structure was relaxed without one, which can move the bonds that set it.", "The undoped crystal's own electrons and holes change the coefficient by 10 μV/K or more up to 10²¹ per cm³ at 300 K, up to 10²¹ at 600 K and up to 10²¹ at 900 K, and the second set's often at heavier doping and lower temperature too. Those values, of which some even have their sign reversed, hang on the overlap, and on giving electrons and holes the same relaxation time.", "The undoped values hang on the overlap, and the coefficient above all on the assumption that electrons and holes have the same relaxation time.", "No doping that was calculated gives the coefficient the carriers' own sign, so they have no power factor."]}, "run_times": {"this_property": ["r²SCAN+SOC single point with band energies, 16 runs (20 atoms, 224 k-points): from 29 s (bands at 30 k-points) to 98 s (bands at 65 k-points) on 16 vCPUs, summing to 15 min.", "Gaussian-process model of a hybrid's correction to the bands, 5 runs: 1 to 2 s each on 4 vCPUs (AMD EPYC), summing to 9 s.", "HSE06+SOC single point with band energies, 9 runs (20 atoms, 20 k-points, bands at 6 k-points, light settings): 43 s to 1.7 min each on 32 vCPUs, summing to 9.4 min.", "BoltzTraP2, band interpolation and Boltzmann transport (20 atoms, 32 bands, 653 irreducible k-points): 17 s on 4 vCPUs (AMD EPYC).", "BoltzTraP2, band interpolation and search for valleys (20 atoms, 32 bands, 653 irreducible k-points): 10 s on 4 vCPUs (AMD EPYC).", "Together these used 9.1 vCPU-hours."]}}